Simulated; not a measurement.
{"formula": "CaYGa2", "space_group": "Fm-3m", "property": "relaxed structure and formation energy", "method": {"name": "r²SCAN", "program": "dft", "known_error": "On alloys and other crystals with few anions or none in our tests, it missed measured formation enthalpies by 0.05 eV per atom and volumes by 1.5% on average. Its competing phases and elements may have used any of our builds. Put on one zero, their energies agreed within 0.13 meV per atom in nine of ten, but about one magnetic run in fifty ended in another state."}, "notes": ["A learned potential took the relaxation's first steps, and DFT finished it. No distortion of lower symmetry was looked for, except any that an order of spins or orbitals brings, so the crystal may be unstable against one.", "The hull is built from a list of measured and predicted phases of these elements, in the same method. Most of those were relaxed by a learned potential and then loosely by DFT, which in a few left the potential's cell as it was.", "In our tests the cohesive energies of 22 transition metals missed by 0.4 eV per atom on average, and a compound carries its elements' errors in proportion.", "The states at the Fermi level are averaged over about 0.1 eV.", "The formation energy is relative to fcc Ca, hcp Y (ferromagnetic in r²SCAN, unlike the real metal; the moments lower that metal by about 40 meV per Y atom) and α-Ga.", "Our list of phases has no other structure of this formula, so none was compared."], "values": {"formation_energy_eV_per_atom": -0.549, "energy_above_hull_meV_per_atom": 101, "cohesive_energy_eV_per_atom": 3.52, "band_gap_eV": 0.0, "states_at_fermi_level_per_eV_per_atom": 0.45, "unenhanced_sommerfeld_coefficient_mJ_per_K2_per_mol_of_atoms": 1.06, "density_g_per_cm3": 4.78, "volume_Å3_per_atom": 23.32, "magnetic_order": "none", "dimensions_of_bonding": 3, "is_polar": false, "nearest_neighbours_Å": {"Ca–Ga": 3.12, "Y–Ga": 3.12}, "neighbours": {"Ca": "8 Ga at 3.12 Å and 6 Y at 3.60 Å", "Y": "8 Ga at 3.12 Å and 6 Ca at 3.60 Å", "Ga": "4 Y at 3.12 Å and 4 Ca at 3.12 Å"}, "shortest_distances_of_other_pairs_Å": {"Ga–Ga": 3.6}, "lowest_mixture_of_other_formulas": [{"formula": "YGa", "space_group": "Cmcm", "share_of_atoms": 0.444, "formation_energy_eV_per_atom": -0.764, "structure_is_from": "the Materials Project"}, {"formula": "Ca8Ga7", "space_group": "P2_13", "share_of_atoms": 0.417, "formation_energy_eV_per_atom": -0.519, "structure_is_by_analogy": true}, {"formula": "CaYGa3", "space_group": "Cmcm", "share_of_atoms": 0.139, "formation_energy_eV_per_atom": -0.676, "structure_is_from": "Alexandria"}], "energy_above_that_mixture_meV_per_atom": 101}, "structure": {"cell": {"a": 7.199}, "sites": [["Ca", "4a", 0, 0, 0], ["Y", "4b", 0.5, 0.5, 0.5], ["Ga", "8c", 0.25, 0.25, 0.25]], "relaxed_in": "r²SCAN", "before_relaxation": {"source": "a calculated one from the Alexandria database", "space_group": "Fm-3m", "cell": {"a": 7.232}, "sites": [["Ca", "4a", 0, 0, 0], ["Y", "4b", 0.5, 0.5, 0.5], ["Ga", "8c", 0.25, 0.25, 0.25]]}}, "notes_on_the_results": {"notes": ["No lower state came from starting with parallel or opposed spins."]}, "run_times": {"relaxation_and_ground_state": ["The learned potential PET-MAD, first guess at the structure, which DFT may not use (4 atoms): 11 s on 4 vCPUs (AMD EPYC).", "r²SCAN single point, 8 runs: from 2 s (4 atoms, 7×7×7 k-mesh, light settings) to 9 s (8 atoms, 256 k-points, spin-polarised, light settings) on 4 vCPUs (AMD EPYC), summing to 29 s.", "r²SCAN relaxation, 2 runs (4 atoms): 3 s (432 k-points, 2 steps) and 6 s (13×13×13 k-mesh, 4 steps) on 4 vCPUs (AMD EPYC).", "r²SCAN single point with band energies (4 atoms, 8×8×8 k-mesh, bands at 96 k-points): 4 s on 4 vCPUs (AMD EPYC).", "Together these used 3.5 vCPU-minutes."]}}